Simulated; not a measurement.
{"formula": "Zn4V2O9", "space_group": "P2_1", "property": "point defect", "of": {"defect": "interstitial H"}, "method": {"name": "r²SCAN supercell at one k-point, searched from several starting structures in PBEsol, corrected for its size, and set against HSE06's band edges", "program": "VASP 6.6.1, with our DFT code for the band edges and the permittivity, and pydefect 0.10.1 for the correction", "known_error": "This sort of defect wasn't checked systematically, but donors' levels deeper than 0.1 eV were 0.4 eV from measured ones on average, and anion vacancies' 0.6 eV; formation energies were 0.5 eV off for Schottky and Frenkel pairs, nearly all in halides, and a like calculation of neutral oxygen vacancies was 0.8 eV off."}, "notes": ["Charges from +1 to −1 were calculated, in a supercell of 120 atoms whose images lie 10.4 Å apart. There, at one mean-value k-point, away from Γ, VASP relaxed twelve defect structures with PBEsol, and then, with r²SCAN, the best at each charge that the defect held. A relaxation stops, often at its first step in the second functional, once it is predicted to gain under 4 meV more in the first or 8 meV in the second, and that gain is counted. One that runs out of steps may have up to 50 meV left. The size correction (after Kumagai and Oba) uses a static permittivity of 10.6 to 14.1 by axis.", "Only its likeliest places were calculated, so a lower one may have been missed. Only the nearest neighbours are listed, so longer bonds may be left out. In such a compound of V, HSE06's gap may be too wide as well as too narrow, and the levels' depths err with it. The edges' error also passes into the formation energies of charged states, and of those with a shallow or localised carrier.", "The remaining notes are on the crystal's structure and ground state.", "In our tests on thirteen oxides of pentavalent V, the gap in r²SCAN was from 13% narrower than the measured one to 30% wider, and more often wider."], "values": {"host_band_gap_eV": 3.99, "stable_charges": [1, 0], "transition_levels": [{"charges": "+1/0", "above_valence_band_eV": 3.01, "below_conduction_band_eV": 0.98}], "formation_energy_with_fermi_level_at_valence_band_top_eV": {"+1": -1.96, "0": 1.05, "-1": 5.46}, "formation_energy_with_fermi_level_in_mid_gap_eV": 0.03, "growth_for_these_energies": {"favours_the_defect": "most", "chemical_potentials_from_elements_at_0_K_eV": {"H": -0.71}, "in_equilibrium_with": ["H₂ gas at 1000 K and 1 bar"]}, "unpaired_electrons": {"+1": 0, "0": 1}, "capture_of_a_carrier": {"charge_before": 0, "captures": "hole", "zero_phonon_line_eV": 3.01, "relaxation_energy_eV": 0.7, "mean_phonon_energy_meV": 85, "huang_rhys_factor": 8.2, "classical_barrier_to_nonradiative_capture_eV": 1.91, "emission_peak_if_radiative_eV": 2.31, "emission_width_at_300_K_eV": 0.6}}, "structure": {"cell": {"a": 9.668, "b": 8.135, "c": 10.326, "beta": 117.27}, "sites": [["Zn", "2a", 0.0635, 0, 0.2366], ["Zn", "2a", 0.0664, 0.3882, 0.2273], ["Zn", "2a", 0.1936, 0.7517, 0.0823], ["Zn", "2a", 0.2518, 0.0068, 0.7402], ["Zn", "2a", 0.2607, 0.3816, 0.7376], ["Zn", "2a", 0.285, 0.7031, 0.3885], ["Zn", "2a", 0.3976, 0.4536, 0.2069], ["Zn", "2a", 0.4403, 0.0301, 0.2824], ["V", "2a", 0.0425, 0.7037, 0.5565], ["V", "2a", 0.144, 0.1748, 0.0035], ["V", "2a", 0.3598, 0.1894, 0.5202], ["V", "2a", 0.4678, 0.6776, 0.9696], ["O", "2a", 0.0115, 0.1824, 0.0794], ["O", "2a", 0.0581, 0.878, 0.6616], ["O", "2a", 0.0796, 0.5307, 0.6683], ["O", "2a", 0.0716, 0.3144, 0.8707], ["O", "2a", 0.131, 0.1964, 0.6013], ["O", "2a", 0.1377, 0.9768, 0.9455], ["O", "2a", 0.1848, 0.718, 0.5096], ["O", "2a", 0.1863, 0.1892, 0.3658], ["O", "2a", 0.2214, 0.5411, 0.2342], ["O", "2a", 0.2591, 0.8911, 0.2555], ["O", "2a", 0.3205, 0.2277, 0.1486], ["O", "2a", 0.3456, 0.195, 0.8852], ["O", "2a", 0.3461, 0.6294, 0.0454], ["O", "2a", 0.3825, 0.3713, 0.6076], ["O", "2a", 0.3972, 0.0253, 0.6404], ["O", "2a", 0.4154, 0.8555, 0.878], ["O", "2a", 0.4482, 0.5263, 0.8454], ["O", "2a", 0.4987, 0.1765, 0.4597]], "relaxed_in": "r²SCAN", "starting_structure": "a measured one from the Crystallography Open Database"}, "ground_state": {"method": "r²SCAN", "program": "our DFT code", "energy_above_hull_meV_per_atom": 8, "magnetic_order": "none"}, "notes_on_the_results": {"notes": ["Aligned by the mean electrostatic potential, HSE06's valence-band top lies 0.80 eV below r²SCAN's, and its conduction-band bottom 0.51 eV above r²SCAN's, whose gap is 2.68 eV with the supercell's settings. Unless it is said below, a deep level stays put while those edges move, so its depth changes by that edge's shift.", "No negative state was found to be stable in the gap (though the crossing (0/−1) lies only 0.42 eV inside the conduction band).", "At a charge of +1, it has 1 O at 1.04 Å. At a charge of 0, with one unpaired electron and 81% of the atoms' spin on one V, it has 1 O at 1.01 Å.", "At a charge of −1 it or the atoms near it can rearrange, but the best such structure that was found misses being stable by 0.42 eV where it comes nearest: it has 2 Zn at 1.68 Å.", "At a charge of 0 the defect can capture a hole from the valence-band top, which frees 3.01 eV. The atoms then move, by 1.8 amu^½ Å in mass-weighted distance, and give 0.70 eV to phonons, so the emission peaks at 2.31 eV. Of that relaxation, 0.23 eV is the correction for the cell's size, mostly for the ions' polarisation beyond it. The motion and its forces are only those within the cell. By the forces that set off that motion, the phonons' mean energy is 85 meV, and so the Huang–Rhys factor is 8.2. That makes the band 0.58 eV wide at half its height in the cold, and 0.60 eV at 300 K. The two states' parabolas cross 1.9 eV up, which is the classical barrier to capture without light. Any error in HSE06's gap passes into these energies. Stiff modes rule the phonons' mean energy, so the Huang–Rhys factor is a lower bound. The hole is taken from its band's edge, though by this method it first traps itself in this crystal, by 0.64 eV, which would lower the zero-phonon line by as much. In our tests in GaN, this method's emission peaks were 0.15 to 0.9 eV too low.", "H₂ is taken as no richer than at 1000 K and 1 bar, and all else is at 0 K. Steam and hydrogen's other gaseous compounds are counted only as solids at 0 K, so in a crystal that hydrogen reduces easily the true formation energy is higher. With the Fermi level less than 1.96 eV above the valence-band top its energy is below zero, so it would form until it had pushed the Fermi level back."]}, "run_times": {"this_property": ["Our DFT code, r²SCAN single point (60 atoms, 16 k-points): 45 s on 4 vCPUs (Intel Xeon 6975P-C).", "Our DFT code, HSE06 single point with band energies (60 atoms, 20 k-points, bands at 2 k-points): 34 min on 32 vCPUs (AMD EPYC).", "Our DFT code, r²SCAN single point with band energies (60 atoms, 30 k-points, bands at 4 k-points): 80 s on 4 vCPUs (AMD EPYC 9R45).", "Our DFT code, r²SCAN DFPT Γ-point phonons, permittivity and Born charges with their ground state (60 atoms, 24 k-points, further k-points of its own for the field's response): 14 min on 16 vCPUs (AMD EPYC).", "pydefect, finite-size charge corrections, 14 runs: 2 to 4 s each on 4 vCPUs, summing to 40 s.", "Its runs, timed or not, include those on the perfect crystal, and any on an element, but not those behind its hull of competing phases."]}}